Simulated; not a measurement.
{"film": "amorphous In–Ga–Zn oxide (In:Ga:Zn = 2:1:2)", "defect": "a proton", "series": "Protons in whole cells of amorphous In–Ga–Zn oxides, from film to film", "method": "Plane-wave PAW DFT in our DFT code, at the one k-point (¼, ¼, ¼) and at the film's own fixed lattice. r²SCAN found the structures, with the middle of a smooth cutoff at 330 eV in the searches and then at 540 eV. HSE06, DD-PBE0 and HISS are single points at those structures, at 510 eV. DD-PBE0 has 1/ε∞ = 0.265 of exact exchange, by the film's calculated ε∞, and HISS is a double range-separated hybrid. An even number of electrons was relaxed without spin, and then tested for a lower magnetic state in r²SCAN, but not in the hybrids. \"HSE06, relaxed\" has each structure converged again in HSE06. The search alone was at the k-point (½, ½, ½). A site is named by the metals about its O in the perfect film. The proton was relaxed from three starts on every O, and from more on the lower ones, with no anneal of the film. The hydride was relaxed in holes throughout the cell, and again about the lowest. A minimum or a hop wasn't kept if its atoms that move over 0.5 Å are 20 or more, and form a chain across the cell, and so join their own images. A glass can relax for good when it's disturbed. So at low or limiting minima the defect was undone and the film relaxed, and any gain of over 0.05 eV was added back there, and at each minimum that is nearer to that film than to the first. That test can miss a gain, so a low site may still owe some of its depth to one. It can also find a gain that a form hadn't taken, which puts that form too high. H⁻ was also searched at a few single sites of the same cell, at (¼, ¼, ¼) and with its hops. The lowest of those forms count too where, after tests for a chain and for a gain, they lie clearly under the others in r²SCAN or in a hybrid's single point. At −1, H was also searched throughout the cell as a hydroxyl beside two electrons that metals trap, mostly by drawing two metals together as the O between them made way. That search was at (¼, ¼, ¼), and passed over any form whose undoing left the glass itself lower. Each such form has its own correction for images. It had no hops, so how fast it arises is unknown. Hops between those minima were then tried in rounds, the likeliest to carry the flow first, by nudged elastic bands or from guessed saddles, and each saddle was converged and relaxed down both sides. It gets the lesser of their gains, and lies no lower than either. A converged elastic band also joins its own ends, at its top, and a low one that failed to was run longer, with twice the images. A band can step over a narrow saddle or a gain, or pass through a minimum or a hop that spans the cell, and so may join its ends too low. The search paired only minima whose O lie within 3.5 Å in the perfect film, and tried at most two hops between two O. But the film can shift two O together, so a last stage also allowed pairs whose O lie further apart, and any hop that was guessed to be low. It tried those that were likely to lower the way across, in up to six rounds. The long-range barrier is the top of the lowest way that was found from a site to its own periodic image, over the cell's lowest site, without the zero-point energy. The diffusivity D is that of one defect in equilibrium on the whole periodic network, as the mean of three axes. The search aims at the lowest way in any direction, so D is often that of one channel, which repeats from cell to cell. Rates are from harmonic transition-state theory with quantum modes and no thermal expansion, times Skodje and Truhlar's tunnelling factor for a parabolic barrier. A prefactor is one saddle's rate divided by exp(−barrier/kT), so it includes the zero-point energy, which the barrier leaves out. Every method's rate has r²SCAN's prefactor, in which any other mode within 15 cm⁻¹ of zero counts as 15. The modes are the whole cell's, at the search's settings. A site's share of the time includes its vibrations' free energy, and a rate from the lowest site counts only for that site's share. Only the sites and saddles that matter most were converged at 540 eV, and have their own hybrids and modes. The rest keep the search's energies, moved as those moved on average, though a hybrid can reorder them by a few tenths of an eV. A linear fit of ours, of the hybrids' energies to interatomic distances, then picked any further minima of charge +1 that a hybrid might put under the lowest, and up to three of those were converged too. One was passed over if it lay in another relaxed film, or if its own or a neighbour's undoing showed a gain in r²SCAN, or by that fit one of over half its depth in a hybrid. No value is the fit's. It also picked saddles to converge, where their assumed heights made a hybrid's way across seem too low or too high. A step's free energy is never taken as lower than that of either end. Where unconverged minima more than halved D in that way, the weightiest were converged too. A missed hop would make D too low, and a missed deeper site too high. A real film also has rarer and deeper sites than one cell, and other defects that trap, so fewer defects should move more slowly there. A formation energy has the Fermi level at the same method's conduction edge, with the atoms at rest, counts O from ½O₂ and H from ½H₂, and has Kumagai and Oba's correction for a charge's images, as the mean over the cell's converged structures at that charge. The level is the Fermi level at which the lowest forms that were found at the two charges tie, wherever they lie in the cell. It's counted from that edge, so one in the gap is negative. D at the edge is for the Fermi level at the conduction edge, if the proton freely becomes the cell's lowest hydride or, where that was searched, its lowest hydroxyl beside two trapped electrons, which are assumed not to move. It counts H's own three modes in each. A hydride can in fact hop, which may raise it by several decades where the (+1/−1) level is in the gap, while a lower form at −1 would lower it. In, Ga and Zn count as bonded to O within 2.65, 2.35 and 2.5 Å, and to H within 2.45, 2.2 and 2.25. A bond to O is broken or made if it passes that by 0.15 Å on both sides. Each quantity is over those cells that have it.", "film's_making": "The film is modelled by 7 cubic, periodic and stoichiometric cells of 161 atoms, with no surface and no hydrogen of their own. A learned potential cooled each from a melt, at 10 K/ps from 1,900 to 700 K, at no pressure. 1 more of this film's cells was dropped for beginning to crystallise. r²SCAN relaxed the cells to zero pressure, though a cube keeps a shear stress of about 1 GPa, and aged them: it put a vacancy (neutral, and +2) or a proton at each O, or a hydride beside each metal atom, relaxed, undid that and relaxed again, and kept any form that was over 0.04 eV lower with no O–O or metal–metal bond. A wider search can still find lower ones. A sputtered or ALD film isn't made so, and its structure may differ.", "known_errors": {"sites": "In six cells of different compositions, r²SCAN's search for the proton went on with more starts at every O and about 70% more hops, which lowered the lowest site in one, by 0.06 eV. An anneal by a learned potential, of 32 ps at up to 900 K, then led to a deeper site in two, by 0.12 and 0.18 eV (9 and 15% of the long-range barrier), or in all six, by up to 0.5, if changes that span the cell count. None of those cells was of lowered density. Some of a site's depth in a hybrid may be a gain of the film's that r²SCAN lacks. The remaining tests were of defects at single sites in such films. Forms in five compositions were relaxed again in cells eight times as large, in r²SCAN at the lower cutoff and with no new search. Some bare vacancies then gave their electrons to the band, and fell by 0.4 to 1.5 eV (30% of r²SCAN's gap or more), so the small cell can hold forms that a film wouldn't. They were all three neutral ones whose filled level lay within 0.3 eV of the conduction edge, three of 13 from there to 0.7, and seven of nine at +1 within 0.6, but none of 13 deeper forms. With electrons kept at the defect, 39 levels moved by 0.05 eV (root mean square; 4% of that gap), and 81 formation energies by 0.06, but 20 others, in which more than five atoms move over 0.5 Å, by 0.18 (15%). At the same structures, 16 r²SCAN levels differed in VASP by 0.04 eV, and 40 formation energies by 0.07 (root mean squares; 3 and 5% of the gap). From each method's conduction edge, 29 levels lay on average 0.57 eV higher in r²SCAN than in the RPA with G₀W₀'s edge, and 0.40 higher in HSE06 (19 and 14% of G₀W₀'s gap). DD-PBE0's and HISS's differed from the RPA's by 2 and 5% of it (root mean squares), though their gaps are 17% wider. Those tests were made before the hydroxyl was searched at −1. With about twice the starts its energy stayed within 0.05 eV at 17 of 24 sites, fell at six, by up to 0.3 eV (about 25% of r²SCAN's gap), and rose at one, by 0.4. A site then also starts from the whole cell's other minima, which lowered about one in eight, by a median of 0.3 eV and up to 1.2. Others may be missed by as much. In cells eight times as large, 20 forms with two electrons trapped beside one H were relaxed again too. Five of the nine whose filled level lay over r²SCAN's conduction edge or within 0.3 eV of it gave them to the band, but none of 11 deeper ones. With their electrons kept, their levels moved by 0.05 eV (root mean square; 3% of r²SCAN's gap). With the hydroxyl, 13 r²SCAN levels differed in VASP by 0.02 eV (2% of the gap), and 11 lay on average 0.57 eV over the RPA's, HSE06's 0.36 over, DD-PBE0's 0.04 under and HISS's 0.06 over (19, 12, 1 and 2% of G₀W₀'s gap). The correction for images puts its whole charge at the H, which by a model of two point charges lowers its level by about 0.02 eV.", "diffusion": "In six cells of different compositions, r²SCAN's search went on with more starts at every O and about 70% more hops, but within its limits on which minima it pairs. That moved the barrier by at most 0.04 eV (3%), and D at 300 °C by at most 0.4 of a decade. An anneal by a learned potential, of 32 ps at up to 900 K, then led to a deeper site in two, by 0.12 and 0.18 eV (9 and 15% of the barrier, and about a decade in D), or in all six, by up to 0.5, if changes that span the cell count. In 14 cells the lowest site and the two weightiest saddles were converged again in a cell eight times as large, in r²SCAN at the lower cutoff and with no new search. The heights of 27 saddles moved by 0.12 eV (root mean square; 9% of the mean barrier), and by up to 0.3, while 1 didn't converge. None of those cells was of lowered density. Some of a site's depth in a hybrid may be a gain of the film's that r²SCAN lacks. The remaining tests were of single hops in such films. At the full cutoff and with opposite finite differences, 12 hops' r²SCAN prefactors moved by 0.08 of a decade (root mean square; 20%), but the harmonic approximation itself wasn't tested. At the same structures, 31 r²SCAN barriers differed in VASP by 0.05 eV (root mean square; 6%). Against the RPA at the same structures, 36 barriers of defects with H were on average 12% lower in r²SCAN, and 7 to 8% in HSE06 and DD-PBE0, while HISS's scattered by 12%. For 24 of bare vacancies, the root mean square difference was 5% in HSE06 and DD-PBE0, 10% in r²SCAN and 14% in HISS."}, "lab_check": {"sites": "We found no measured thermodynamic level or formation energy of this defect in an amorphous film, so those and their trends with composition are unchecked. r²SCAN and HSE06 make H a shallow donor in crystalline ZnO, In₂O₃ and β-Ga₂O₃, as H or muonium is observed to be, while DD-PBE0 and HISS put its (+1/−1) level 0.3 eV under β-Ga₂O₃'s conduction edge. In dense amorphous InGaZnO₄ each method makes the lowest H⁺ stabler than the lowest H⁻ up to the conduction edge, in all eight cells, and in HSE06 no neutral atom was stable at any of 58 sites, as measured carriers and muons imply. A hydroxyl beside two trapped electrons, which was searched after that check, is stabler than the cell's lowest H⁺ at the edge in one of them in DD-PBE0 and HISS, and in none in r²SCAN or HSE06. With no bar set, H⁻'s filled level there (at the 50 or so sites where it stood out from the valence band) was on average 27% shallower in HSE06 than a measured state that grows with H but may be OH's, and 3 to 6% deeper in HISS and DD-PBE0. Five of hydrogen's harmonic wavenumbers in crystalline ZnO and In₂O₃ were 5.3% from measured ones in r²SCAN (root mean square, with the stretches' anharmonicity taken out), which just misses our bar of 5%. HSE06's gap of amorphous InGaZnO₄ is 21% under measured ones, and DD-PBE0's and HISS's are 8 to 9% over.", "diffusion": "For H⁺ in crystalline In₂O₃, HSE06's diffusivity at 450 °C was 6 times the measured one, within our bar of 30 times, but its activation energy was 44% (0.21 eV) too high, which misses our bar of 25%. In amorphous InGaZnO₄, HSE06's diffusivity (a geometric mean of eight cells) was off from four measured ones by a factor of 12 (from the logarithms' root mean square), within the bar of 30, being about 12 times too low at 100 °C and 19 times too high at 400. Its activation energy was 54% (0.44 eV) over the slope through those four, which misses the bar of 25%, and the other methods' were 46 to 68% over. The search was widened after the first comparison, in which HSE06 had a factor of 14 and 61%. The four are from one study, by way of a later paper's figure, of films rich in H whose ratio we took to be 1:1:1, and don't lie on one line: deuterium's slope up to 200 °C is 0.89 eV, and H's from 300 °C is 1.29. In crystalline ZnO, where we set no bar as measured slopes disagree, HSE06's diffusivity at 300 °C was about 85 times two measured ones, which traps may lower. Models of films' anneals and transistors' drift that were built on like calculations have missed their tests against measurements."}, "density_g/cm³": 6.03, "cells": 7, "the level (+1/−1) between a cell's lowest forms, with H⁻ alone at −1, from the conduction edge, in eV": {"cells": 6, "mean": {"r²SCAN": 1.19, "HSE06": 1.04, "DD-PBE0": 0.68, "HISS": 0.72, "HSE06, relaxed": 1.0}, "standard_deviation": {"r²SCAN": 0.09, "HSE06": 0.09, "DD-PBE0": 0.1, "HISS": 0.1, "HSE06, relaxed": 0.09}, "least": {"r²SCAN": 1.05, "HSE06": 0.9, "DD-PBE0": 0.54, "HISS": 0.61, "HSE06, relaxed": 0.87}, "most": {"r²SCAN": 1.3, "HSE06": 1.17, "DD-PBE0": 0.81, "HISS": 0.88, "HSE06, relaxed": 1.11}}, "the level (+1/−1) between a cell's lowest forms, with the lower of H⁻ and a hydroxyl beside two trapped electrons, from the conduction edge, in eV": {"cells": 6, "mean": {"r²SCAN": 0.94, "HSE06": 0.76, "DD-PBE0": 0.41, "HISS": 0.49, "HSE06, relaxed": 0.71}, "standard_deviation": {"r²SCAN": 0.14, "HSE06": 0.11, "DD-PBE0": 0.11, "HISS": 0.07, "HSE06, relaxed": 0.1}, "least": {"r²SCAN": 0.7, "HSE06": 0.57, "DD-PBE0": 0.23, "HISS": 0.4, "HSE06, relaxed": 0.53}, "most": {"r²SCAN": 1.1, "HSE06": 0.87, "DD-PBE0": 0.54, "HISS": 0.61, "HSE06, relaxed": 0.8}, "note": "In 4 of those cells it rests on a trap that is shallow in r²SCAN, and half or more of such forms ionised in a larger cell."}, "a cell's lowest formation energy at charge +1, with the Fermi level at the conduction edge, in eV": {"cells": 6, "mean": {"r²SCAN": -1.44, "HSE06": -1.3, "DD-PBE0": -0.96, "HISS": -1.07}, "standard_deviation": {"r²SCAN": 0.14, "HSE06": 0.15, "DD-PBE0": 0.15, "HISS": 0.2, "HSE06, relaxed": 0.14}, "least": {"r²SCAN": -1.61}, "most": {"r²SCAN": -1.27, "HSE06": -1.1, "DD-PBE0": -0.75, "HISS": -0.82, "HSE06, relaxed": -1.06}}, "a cell's lowest formation energy at charge −1 as H⁻, with the Fermi level at the conduction edge, in eV": {"cells": 7, "mean": {"r²SCAN": 0.95, "HSE06": 0.8, "DD-PBE0": 0.42, "HISS": 0.4, "HSE06, relaxed": 0.76}, "standard_deviation": {"r²SCAN": 0.2, "HSE06": 0.23, "DD-PBE0": 0.23, "HISS": 0.26, "HSE06, relaxed": 0.23}, "least": {"r²SCAN": 0.63, "HSE06": 0.43, "DD-PBE0": 0.06, "HISS": 0.02, "HSE06, relaxed": 0.4}, "most": {"r²SCAN": 1.17, "HSE06": 1.06, "DD-PBE0": 0.69, "HISS": 0.73, "HSE06, relaxed": 1.01}}, "the long-range barrier at charge +1, in eV": {"cells": 6, "mean": {"r²SCAN": 1.28, "HSE06": 1.34, "DD-PBE0": 1.35, "HISS": 1.45, "HSE06, relaxed": 1.33}, "standard_deviation": {"r²SCAN": 0.16, "HSE06": 0.14, "DD-PBE0": 0.14, "HISS": 0.23, "HSE06, relaxed": 0.13}, "least": {"r²SCAN": 1.0, "HSE06": 1.15, "DD-PBE0": 1.18, "HISS": 1.13, "HSE06, relaxed": 1.17}, "most": {"r²SCAN": 1.42, "HSE06": 1.53, "DD-PBE0": 1.55, "HISS": 1.73, "HSE06, relaxed": 1.52}}, "D's activation energy from 100 to 400 °C, in eV": {"cells": 6, "mean": {"r²SCAN": 1.2, "HSE06": 1.24, "DD-PBE0": 1.25, "HISS": 1.37, "HSE06, relaxed": 1.23}, "standard_deviation": {"r²SCAN": 0.16, "HSE06": 0.17, "DD-PBE0": 0.18, "HISS": 0.23, "HSE06, relaxed": 0.16}, "least": {"r²SCAN": 0.94, "HSE06": 0.99, "DD-PBE0": 1.0, "HISS": 1.1, "HSE06, relaxed": 1.03}, "most": {"r²SCAN": 1.38, "HSE06": 1.47, "DD-PBE0": 1.5, "HISS": 1.68, "HSE06, relaxed": 1.47}}, "the formation energy at charge +1 at the top of the lowest way of hops across a cell, with the Fermi level at the conduction edge, in eV": {"cells": 6, "mean": {"r²SCAN": -0.17, "HSE06": 0.04, "DD-PBE0": 0.4, "HISS": 0.38, "HSE06, relaxed": 0.06}, "standard_deviation": {"r²SCAN": 0.1, "HSE06": 0.12, "DD-PBE0": 0.12, "HISS": 0.15, "HSE06, relaxed": 0.11}, "least": {"r²SCAN": -0.28, "HSE06": -0.17, "DD-PBE0": 0.17, "HISS": 0.12, "HSE06, relaxed": -0.12}, "most": {"r²SCAN": -0.03, "HSE06": 0.17, "DD-PBE0": 0.52, "HISS": 0.51, "HSE06, relaxed": 0.2}}, "log10 of D, in cm²/s, at 100 °C": {"cells": 6, "mean": {"r²SCAN": -17.7, "HSE06": -18.0, "DD-PBE0": -18.2, "HISS": -19.5, "HSE06, relaxed": -17.9}, "standard_deviation": {"r²SCAN": 1.8, "HSE06": 1.9, "DD-PBE0": 2.0, "HISS": 2.7, "HSE06, relaxed": 1.8}}, "log10 of D, in cm²/s, at 200 °C": {"cells": 6, "mean": {"r²SCAN": -14.2, "HSE06": -14.5, "DD-PBE0": -14.6, "HISS": -15.6, "HSE06, relaxed": -14.4}, "standard_deviation": {"r²SCAN": 1.4, "HSE06": 1.4, "DD-PBE0": 1.5, "HISS": 2.1, "HSE06, relaxed": 1.4}}, "log10 of D, in cm²/s, at 300 °C": {"cells": 6, "mean": {"r²SCAN": -12.0, "HSE06": -12.2, "DD-PBE0": -12.3, "HISS": -13.0, "HSE06, relaxed": -12.1}, "standard_deviation": {"r²SCAN": 1.2, "HSE06": 1.1, "DD-PBE0": 1.2, "HISS": 1.7, "HSE06, relaxed": 1.1}}, "log10 of D, in cm²/s, at 400 °C": {"cells": 6, "mean": {"r²SCAN": -10.4, "HSE06": -10.6, "DD-PBE0": -10.6, "HISS": -11.2, "HSE06, relaxed": -10.5}, "standard_deviation": {"r²SCAN": 1.0, "HSE06": 0.9, "DD-PBE0": 1.0, "HISS": 1.4, "HSE06, relaxed": 0.9}}, "log10 of D at the edge, in cm²/s, at 100 °C": {"cells": 6, "mean": {"r²SCAN": -17.7, "HSE06": -18.0, "DD-PBE0": -18.2, "HISS": -19.5, "HSE06, relaxed": -17.9}, "standard_deviation": {"r²SCAN": 1.8, "HSE06": 1.9, "DD-PBE0": 2.0, "HISS": 2.7, "HSE06, relaxed": 1.8}}, "log10 of D at the edge, in cm²/s, at 200 °C": {"cells": 6, "mean": {"r²SCAN": -14.2, "HSE06": -14.5, "DD-PBE0": -14.6, "HISS": -15.6, "HSE06, relaxed": -14.4}, "standard_deviation": {"r²SCAN": 1.4, "HSE06": 1.4, "DD-PBE0": 1.5, "HISS": 2.1, "HSE06, relaxed": 1.4}}, "log10 of D at the edge, in cm²/s, at 300 °C": {"cells": 6, "mean": {"r²SCAN": -12.0, "HSE06": -12.2, "DD-PBE0": -12.3, "HISS": -13.0, "HSE06, relaxed": -12.1}, "standard_deviation": {"r²SCAN": 1.2, "HSE06": 1.1, "DD-PBE0": 1.2, "HISS": 1.7, "HSE06, relaxed": 1.1}}, "log10 of D at the edge, in cm²/s, at 400 °C": {"cells": 6, "mean": {"r²SCAN": -10.4, "HSE06": -10.6, "DD-PBE0": -10.6, "HISS": -11.2, "HSE06, relaxed": -10.5}, "standard_deviation": {"r²SCAN": 1.0, "HSE06": 0.9, "DD-PBE0": 1.0, "HISS": 1.4, "HSE06, relaxed": 0.9}}, "r²SCAN's_energy_at_charge_+1,_over_its_cell's_mean,_by_the_metals_about_the_O_eV": {"In2Zn": "-0.42, with a standard deviation of 0.29 over 43 sites", "InZn2": "-0.38, with a standard deviation of 0.33 over 17 sites", "In3": "-0.27, with a standard deviation of 0.24 over 22 sites", "InZn3": "-0.15, with a standard deviation of 0.35 over 41 sites", "GaZn2": "-0.13, with a standard deviation of 0.19 over 15 sites", "InGaZn": "-0.11, with a standard deviation of 0.26 over 56 sites", "In2Zn2": "-0.02, with a standard deviation of 0.32 over 72 sites", "In2Ga": "0.04, with a standard deviation of 0.38 over 35 sites", "GaZn3": "0.05, with a standard deviation of 0.27 over 19 sites", "In3Ga": "0.07, with a standard deviation of 0.38 over 23 sites", "InGaZn2": "0.08, with a standard deviation of 0.41 over 63 sites", "In3Zn": "0.10, with a standard deviation of 0.41 over 60 sites", "Ga2Zn": "0.15, with a standard deviation of 0.34 over 23 sites", "In2GaZn": "0.15, with a standard deviation of 0.41 over 66 sites", "Ga2Zn2": "0.15, with a standard deviation of 0.40 over 10 sites", "InGa2": "0.18, with a standard deviation of 0.31 over 18 sites", "In2Ga2": "0.24, with a standard deviation of 0.36 over 12 sites", "In4": "0.36, with a standard deviation of 0.38 over 17 sites", "InGa2Zn": "0.56, with a standard deviation of 0.37 over 9 sites"}}